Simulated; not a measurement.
{"material": "amorphous SiO₂/largely crystalline HfO₂ with an oxide layer of 50% Li and 50% Mg", "family": "dipole layers between amorphous silica and largely crystalline hafnia", "design": {"dopant": "Li", "codopant": "Mg", "share": 50}, "added_cations_1e14_per_cm2": {"Li": 3.63, "Mg": 3.63}, "method": "Learned potentials made this structure. NEP89 quenched the two films, and PET-MAD relaxed them, and then, with every mass set to 25 u, melted the middle of the stack at 5000 K, held it at 3200 K for 4.5 ps, cooled it to 1400 K in 9 ps and then to 100 K, and relaxed it. r²SCAN at 500 eV (PAW, Γ point, dipole correction) then relaxed it for up to 12 steps, towards 0.12 eV/Å. Atoms tagged 0 stayed where the potentials put them, and those tagged 2 moved as one body. The undoped stacks' and crystalline oxides' values were calculated beforehand in the DFT code, with the same PAW files. A threshold shift is the vacuum step of a blank, which is the same stack with a layer of HfO₂, less this stack's.", "check_against_measurements": "This method missed its check: for six elements, differences between mean shifts were 0.32 V off, where 0.25 was allowed and predicting no change gives 0.44. That supports a large change's direction, and not its size. The other quantities are unchecked. No measured shift was compared for Li.", "limits": "There is no silicon channel, gate metal or fixed charge, and the layer was put at the interface by hand. The potentials have no explicit long-range electrostatics. PET-MAD's energies favour large dipoles more than r²SCAN's do, so it probably exaggerates differences between layers. The slab's free faces can set its gap. The melt's height is fixed by an assumed volume for each oxide, which the added thickness mostly repeats.", "note": "This is one small glass. Its step scatters from glass to glass by 0.6 to 1.2 V, depending on the layer, so only the mean of many is a prediction. A state's shares are as the DFT code divides it among the atoms, and another division would give other shares.", "zero_of_the_shifts": "The blank only adds HfO₂ to HfO₂, which should shift nothing, yet its vacuum step lies 0.26 ± 0.05 V from that of the stack with no layer, for an unknown cause. So the zero of these shifts is unsure by about that much, and those from the blank were mostly more negative than the measured ones.", "threshold_shift_of_all_cells_V": {"mean": -0.678, "standard_error": 0.085, "cells": 128, "mean_from_the_stack_with_no_layer": -0.414}, "r2SCAN": {"vacuum_step_hafnia_less_silica_eV": -2.342, "slab_gap_eV": 3.516, "highest_filled_state_shares": {"O": 0.95, "Si": 0.04, "Hf": 0.0, "Li": 0.01, "Mg": 0.0}, "lowest_empty_state_shares": {"O": 0.41, "Si": 0.0, "Hf": 0.59, "Li": 0.0, "Mg": 0.0}, "threshold_shift_V": 0.551, "largest_force_left_eV_per_angstrom": 0.394, "dopants": {"Li": {"effective_coordination_number": 3.17, "oxygen_bond_angstrom": 1.953, "share_of_its_oxygens_on_Si": 0.73, "share_of_its_oxygens_on_Hf": 0.47}, "Mg": {"effective_coordination_number": 4.26, "oxygen_bond_angstrom": 2.002, "share_of_its_oxygens_on_Si": 0.67, "share_of_its_oxygens_on_Hf": 0.6}}, "Si_O_Si_bridges": 40, "oxygens_on_one_Si": 17, "O_O_bonds": 0}, "structure_from_the_learned_potentials": {"cell_angstrom": [10.5, 10.5, 28.0], "elements": "O O Si O Si O Si O O O O Si O Si O O Si O O O O O O Si O O O O Si O O O Si Si Si O O Si O O Si O Si O O Si Si O O Si O Si Si O Si Si O O O O O O O O O O O Si O O Si Si Hf O O Hf O Hf Hf O O O O O O Hf O Hf O O O O O Hf Hf O Hf Hf O O Hf Hf O O Hf Hf Hf O O Hf O Hf O O O O O O Hf Hf O O O Hf O Hf O O O O O O O O O O O O Hf O O O Hf Hf Li Mg O Mg Li O Mg Li O Li O O O Mg", "tags": "11100011000100101010111111001111011110100100110001010000101110011011010122222211221222221121222212211121121121211122221212121121112111112112112111111111111111", "positions_angstrom": [[7.378, 2.901, 10.579], [3.171, 5.446, 10.254], [3.585, 5.978, 15.217], [10.055, 2.446, 9.123], [4.059, 4.326, 6.173], [10.076, 6.903, 7.965], [2.34, 6.626, 10.837], [8.846, 1.736, 12.77], [9.13, 8.247, 6.086], [6.52, 6.773, 7.928], [8.006, 0.011, 6.018], [4.456, 8.913, 10.921], [5.602, 4.932, 6.107], [1.937, 6.441, 5.865], [1.26, 7.362, 9.896], [5.473, 0.71, 6.756], [5.134, 3.967, 16.898], [7.048, 4.171, 8.16], [7.268, 6.734, 12.702], [9.766, 10.467, 7.871], [8.763, 0.671, 10.458], [5.382, 8.153, 9.856], [3.854, 10.308, 10.297], [3.134, 1.133, 9.652], [5.202, 4.399, 9.816], [9.602, 6.772, 11.644], [3.003, 5.303, 5.327], [2.064, 6.485, 7.49], [0.175, 6.73, 12.793], [4.776, 5.022, 15.743], [1.893, 3.684, 9.166], [2.35, 5.167, 14.562], [3.913, 1.186, 6.6], [8.009, 6.677, 11.294], [6.779, 4.175, 9.762], [5.051, 9.074, 12.421], [4.226, 7.122, 14.316], [9.46, 9.825, 6.381], [7.611, 5.376, 10.451], [7.665, 1.368, 8.213], [1.809, 9.397, 6.123], [7.899, 7.861, 10.143], [6.841, 5.403, 7.105], [6.835, 9.361, 8.132], [8.441, 3.592, 15.016], [0.906, 2.758, 9.989], [6.793, 7.977, 8.987], [0.389, 10.054, 5.597], [3.007, 0.001, 5.89], [4.675, 1.084, 16.099], [3.948, 2.685, 5.881], [3.559, 4.109, 9.305], [1.074, 7.456, 8.326], [0.328, 6.162, 5.56], [9.141, 1.09, 8.887], [9.542, 6.713, 6.438], [3.098, 1.192, 16.717], [3.537, 4.511, 7.654], [3.872, 2.516, 10.084], [6.408, 1.123, 12.082], [0.602, 3.192, 11.492], [3.166, 1.264, 8.045], [1.465, 8.93, 7.685], [1.729, 9.702, 15.272], [3.221, 7.887, 11.355], [2.218, 7.992, 5.361], [0.797, 2.633, 14.269], [7.807, 1.611, 11.478], [8.254, 5.712, 6.325], [1.581, 1.209, 10.137], [6.946, 0.243, 7.262], [0.655, 9.59, 14.045], [9.875, 8.802, 22.235], [2.872, 2.305, 20.667], [8.12, 4.709, 22.662], [8.124, 0.895, 21.147], [9.87, 2.307, 20.664], [4.622, 0.895, 21.15], [2.861, 2.302, 18.62], [6.922, 9.154, 14.568], [2.872, 7.552, 20.65], [1.123, 9.947, 22.668], [7.715, 0.649, 19.024], [8.126, 9.951, 22.668], [9.874, 5.025, 20.848], [6.374, 8.804, 22.24], [6.372, 10.279, 20.858], [1.125, 6.14, 21.13], [6.431, 4.498, 17.706], [4.747, 6.277, 18.948], [4.62, 9.95, 22.673], [0.885, 6.291, 18.97], [9.878, 7.553, 20.648], [2.874, 3.558, 22.248], [6.373, 3.561, 22.243], [8.121, 2.265, 22.619], [9.169, 1.335, 17.861], [9.872, 3.559, 22.246], [9.875, 10.279, 20.852], [8.445, 6.228, 18.91], [8.217, 9.272, 15.976], [9.444, 1.927, 14.669], [4.625, 2.263, 22.624], [1.336, 0.869, 18.943], [1.314, 10.374, 17.185], [1.123, 0.894, 21.146], [10.161, 4.504, 18.64], [9.81, 9.809, 17.772], [1.123, 7.504, 22.606], [10.0, 7.843, 18.376], [1.124, 4.703, 22.664], [3.069, 7.351, 18.464], [4.371, 0.688, 14.559], [7.287, 8.565, 17.824], [6.373, 5.026, 20.842], [8.126, 7.51, 22.601], [6.368, 2.306, 20.663], [2.875, 5.023, 20.85], [6.619, 6.535, 18.043], [8.124, 6.144, 21.128], [7.115, 6.515, 16.093], [4.625, 4.707, 22.664], [8.724, 3.2, 18.326], [2.873, 8.801, 22.238], [4.342, 8.796, 18.359], [8.663, 5.474, 15.411], [1.119, 2.26, 22.62], [0.206, 1.412, 16.465], [3.192, 2.654, 12.931], [8.214, 0.876, 16.168], [6.375, 7.556, 20.649], [4.589, 1.023, 19.071], [10.107, 5.098, 16.73], [1.273, 0.188, 13.005], [5.388, 2.528, 16.191], [3.925, 3.778, 17.928], [4.627, 7.51, 22.601], [1.505, 6.014, 12.141], [5.932, 10.007, 18.591], [2.873, 10.278, 20.854], [1.423, 8.575, 18.119], [9.686, 10.006, 14.559], [4.624, 6.142, 21.129], [2.415, 1.445, 14.11], [0.122, 1.278, 11.822], [5.897, 10.46, 13.47], [10.185, 5.945, 14.125], [1.026, 6.009, 15.737], [6.908, 3.19, 19.034], [0.769, 8.144, 13.339], [5.969, 7.657, 13.688], [4.804, 2.426, 11.744], [5.688, 0.032, 16.726], [3.314, 8.271, 13.234], [9.582, 7.632, 16.396], [1.261, 3.495, 18.587], [2.785, 6.634, 16.556], [1.695, 4.019, 12.928]]}, "structure_after_r2SCAN": {"cell_angstrom": [10.5, 10.5, 28.0], "elements": "O O Si O Si O Si O O O O Si O Si O O Si O O O O O O Si O O O O Si O O O Si Si Si O O Si O O Si O Si O O Si Si O O Si O Si Si O Si Si O O O O O O O O O O O Si O O Si Si Hf O O Hf O Hf Hf O O O O O O Hf O Hf O O O O O Hf Hf O Hf Hf O O Hf Hf O O Hf Hf Hf O O Hf O Hf O O O O O O Hf Hf O O O Hf O Hf O O O O O O O O O O O O Hf O O O Hf Hf Li Mg O Mg Li O Mg Li O Li O O O Mg", "tags": "11100011000100101010111111001111011110100100110001010000101110011011010122222211221222221121222212211121121121211122221212121121112111112112112111111111111111", "positions_angstrom": [[7.401, 2.952, 10.5], [3.18, 5.489, 10.225], [3.519, 6.002, 15.013], [10.055, 2.446, 9.123], [4.059, 4.326, 6.173], [10.076, 6.903, 7.965], [2.381, 6.704, 10.772], [8.705, 1.905, 12.732], [9.13, 8.247, 6.086], [6.52, 6.773, 7.928], [8.006, 0.011, 6.018], [4.479, 8.926, 10.829], [5.602, 4.932, 6.107], [1.937, 6.441, 5.865], [1.252, 7.422, 9.887], [5.473, 0.71, 6.756], [5.043, 3.984, 16.617], [7.048, 4.171, 8.16], [7.542, 6.71, 12.96], [9.766, 10.467, 7.871], [8.744, 0.703, 10.474], [5.311, 8.142, 9.718], [3.887, 10.36, 10.3], [3.134, 1.158, 9.646], [5.173, 4.409, 9.792], [9.636, 6.692, 11.516], [3.003, 5.303, 5.327], [2.064, 6.485, 7.49], [0.237, 6.859, 12.646], [4.76, 5.076, 15.493], [1.882, 3.726, 9.17], [2.539, 5.061, 14.191], [3.913, 1.186, 6.6], [8.041, 6.669, 11.37], [6.739, 4.213, 9.752], [5.174, 8.992, 12.279], [4.121, 7.297, 14.296], [9.46, 9.825, 6.381], [7.428, 5.419, 10.602], [7.665, 1.368, 8.213], [1.809, 9.397, 6.123], [7.79, 7.874, 10.263], [6.841, 5.403, 7.105], [6.835, 9.361, 8.132], [8.495, 3.992, 14.83], [0.904, 2.771, 9.962], [6.793, 7.977, 8.987], [0.389, 10.054, 5.597], [3.007, 0.001, 5.89], [4.574, 1.1, 15.828], [3.948, 2.685, 5.881], [3.544, 4.131, 9.287], [1.074, 7.456, 8.326], [0.328, 6.162, 5.56], [9.141, 1.09, 8.887], [9.542, 6.713, 6.438], [2.985, 1.235, 16.443], [3.537, 4.511, 7.654], [3.85, 2.552, 10.074], [6.302, 1.206, 11.944], [0.532, 3.23, 11.442], [3.166, 1.264, 8.045], [1.465, 8.93, 7.685], [1.646, 9.774, 14.95], [3.223, 7.971, 11.298], [2.218, 7.992, 5.361], [0.745, 3.11, 14.367], [7.733, 1.675, 11.42], [8.254, 5.712, 6.325], [1.584, 1.235, 10.122], [6.946, 0.243, 7.262], [0.447, 9.73, 13.821], [9.68, 8.886, 21.895], [2.676, 2.389, 20.326], [7.925, 4.793, 22.322], [7.928, 0.979, 20.806], [9.674, 2.391, 20.323], [4.427, 0.979, 20.81], [2.658, 2.38, 18.273], [6.773, 9.311, 14.388], [2.676, 7.637, 20.31], [0.928, 10.031, 22.327], [7.606, 0.754, 18.69], [7.931, 10.035, 22.328], [9.678, 5.11, 20.507], [6.178, 8.888, 21.899], [6.176, 10.364, 20.517], [0.929, 6.224, 20.79], [6.296, 4.477, 17.495], [4.569, 6.352, 18.608], [4.424, 10.034, 22.332], [0.794, 6.311, 18.717], [9.683, 7.637, 20.307], [2.678, 3.642, 21.908], [6.177, 3.646, 21.903], [7.926, 2.349, 22.279], [9.272, 1.373, 17.762], [9.676, 3.643, 21.905], [9.679, 10.364, 20.511], [8.256, 6.266, 18.588], [7.995, 9.591, 15.801], [9.343, 2.257, 14.583], [4.429, 2.347, 22.283], [1.042, 0.944, 18.599], [1.214, 10.316, 16.862], [0.928, 0.978, 20.805], [9.963, 4.616, 18.286], [9.671, 9.779, 17.466], [0.928, 7.588, 22.265], [9.814, 7.72, 17.815], [0.928, 4.787, 22.323], [2.84, 7.319, 18.117], [4.194, 0.665, 14.326], [7.032, 8.599, 17.586], [6.178, 5.11, 20.502], [7.93, 7.595, 22.261], [6.173, 2.39, 20.323], [2.68, 5.107, 20.509], [6.426, 6.533, 17.694], [7.928, 6.228, 20.788], [6.785, 6.611, 15.748], [4.429, 4.791, 22.324], [8.65, 3.23, 17.945], [2.677, 8.886, 21.898], [4.033, 8.895, 18.021], [8.488, 5.974, 14.91], [0.923, 2.344, 22.28], [0.185, 1.382, 16.123], [3.076, 2.615, 12.855], [8.207, 1.177, 16.0], [6.18, 7.64, 20.309], [4.383, 1.079, 18.743], [9.921, 5.565, 16.558], [0.906, 0.549, 12.987], [5.265, 2.555, 15.879], [3.773, 3.79, 17.591], [4.431, 7.594, 22.261], [1.566, 6.123, 12.066], [5.702, 9.968, 18.331], [2.678, 10.362, 20.514], [1.217, 8.445, 17.53], [9.492, 9.977, 14.402], [4.428, 6.226, 20.788], [2.181, 1.623, 14.131], [-0.131, 1.394, 11.704], [5.756, 10.505, 13.262], [10.344, 6.089, 13.992], [0.992, 5.018, 15.384], [6.822, 2.944, 18.549], [0.663, 8.393, 12.941], [5.952, 7.659, 13.769], [4.726, 2.465, 11.743], [5.642, 0.102, 16.477], [3.258, 8.443, 13.193], [9.089, 7.8, 15.962], [1.04, 3.542, 17.977], [2.592, 6.358, 16.344], [1.785, 4.108, 12.635]]}, "run_times": ["melt and quench of 2 cells with the learned potential PET-MAD, 64 runs (158 atoms): 2,810 to 4,881 s each on 4 vCPUs (AMD EPYC, Intel Xeon).", "r²SCAN relaxation, 128 runs (158 atoms): 86 to 916 s each on 16 vCPUs (AMD EPYC, Intel Xeon).", "HSE06 single point, 4 runs (158 atoms): 367 to 1,049 s each on 16 vCPUs (AMD EPYC, Intel Xeon)."]}